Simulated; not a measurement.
{"formula": "K3Nb2AsSe11", "space_group": "Cc", "property": "relaxed structure and ground state", "method": {"name": "rVV10", "program": "VASP 6.6.1", "in_general": "The crystal is relaxed with density functional theory in VASP, a plane-wave PAW code, using rVV10, a nonlocal van der Waals functional, with spin. DFT starts from a learned potential's guess (PET-MAD or PET-OMat) where that lies near the starting structure, and from the starting structure too where the guess goes far. A few collinear magnetic orders are tried wherever a moment survives, and the relaxation keeps the starting symmetry unless such an order lowers it. All this is at 0 K, for perfectly ordered crystals, without zero-point energy, spin–orbit coupling or a Hubbard U. VASP gives the energies, forces and stresses, and our own optimiser moves the atoms and the cell, with the stress corrected for the finite cutoff."}, "values": {"volume_Å3_per_atom": 28.33, "density_g_per_cm3": 4.3, "formation_energy_eV_per_atom": -0.71, "band_gap_eV": 1.04, "least_direct_gap_eV": 1.12, "magnetic_order": "none"}, "structure": {"cell": {"a": 15.11, "b": 12.981, "c": 9.994, "beta": 100.69}, "sites": [["K", "4a", 0, 0.0702, 0], ["K", "4a", 0.1196, 0.4181, 0.7515], ["K", "4a", 0.2439, 0.0751, 0.6621], ["Nb", "4a", 0.2005, 0.2251, 0.269], ["Nb", "4a", 0.3858, 0.2931, 0.0823], ["As", "4a", 0.4635, 0.1506, 0.807], ["Se", "4a", 0.0408, 0.1715, 0.6673], ["Se", "4a", 0.0877, 0.3124, 0.0683], ["Se", "4a", 0.1201, 0.3514, 0.4254], ["Se", "4a", 0.1255, 0.0745, 0.3298], ["Se", "4a", 0.2045, 0.1998, 0.005], ["Se", "4a", 0.2999, 0.4676, 0.0217], ["Se", "4a", 0.3101, 0.4058, 0.251], ["Se", "4a", 0.3343, 0.2444, 0.4838], ["Se", "4a", 0.371, 0.1517, 0.2889], ["Se", "4a", 0.3939, 0.3199, 0.8183], ["Se", "4a", 0.393, 0.0904, 0.0026]], "relaxed_in": "rVV10", "starting_structure": "a measured one from the Crystallography Open Database", "before_relaxation": {"space_group": "Cc", "cell": {"a": 14.944, "b": 12.916, "c": 9.945, "beta": 100.48}, "sites": [["K", "4a", 0, 0.0692, 0], ["K", "4a", 0.1208, 0.4221, 0.7505], ["K", "4a", 0.2489, 0.078, 0.6702], ["Nb", "4a", 0.2021, 0.2239, 0.2709], ["Nb", "4a", 0.3884, 0.2899, 0.0876], ["As", "4a", 0.4673, 0.15, 0.8173], ["Se", "4a", 0.0402, 0.171, 0.6713], ["Se", "4a", 0.091, 0.3084, 0.0701], ["Se", "4a", 0.1225, 0.3463, 0.427], ["Se", "4a", 0.1291, 0.0753, 0.3299], ["Se", "4a", 0.2063, 0.2005, 0.0109], ["Se", "4a", 0.3021, 0.4624, 0.0239], ["Se", "4a", 0.3104, 0.4042, 0.2477], ["Se", "4a", 0.3349, 0.2446, 0.4818], ["Se", "4a", 0.3718, 0.1534, 0.2936], ["Se", "4a", 0.3966, 0.3143, 0.8261], ["Se", "4a", 0.4023, 0.0913, 0.0114]]}}, "measured": ["Measured at an unlisted temperature: a = 14.944 Å, b = 12.916 Å, c = 9.945 Å and β = 100.48° (Do and Kanatzidis, Journal of Alloys and Compounds 381, 41, 2004; COD 1536467). The relaxed volume is 2.0% larger. In the measured cell, the relaxed fractional coordinates put every atom within 0.11 Å of its measured place. One Se atom's nearest Se in the measured crystal lies at 2.37 Å, and in the relaxed one those two lie 2.46 Å apart. Either the calculation or the measurement may be at fault, since published coordinates are often much less sure than the cell."], "notes_on_the_results": {"notes": ["Relaxed K₃Nb₂AsSe₁₁: space group Cc, 34 atoms in the primitive cell, 28.33 Å³ per atom, 4.30 g/cm³", "Neighbours: K1 has 11 Se at 3.35 to 4.08 Å [1 more Se at 4.45 Å]. K2 has 10 Se at 3.37 to 3.95 Å and 1 As at 3.93 Å [2 more Se at 4.15 to 4.27 Å]. K3 has 10 Se at 3.28 to 4.05 Å and 1 As at 3.50 Å [2 more Se at 4.51 to 4.61 Å]. Nb1 and Nb2 have 7 Se at 2.38 to 2.96 Å [distorted NbSe₇ pentagonal bipyramid]. As has 3 Se (1 at 2.44, 1 at 2.45 and 1 at 2.52 Å) and 2 K at 3.50 and 3.93 Å. Se1 and Se4 have 1 Nb at 2.38 to 2.39 Å and 4 K at 3.30 to 3.73 Å. Se2 has 1 Se at 2.46 Å, 1 Nb at 2.63 Å (Se–Se–Nb 63°) and 3 K (1 at 3.43, 1 at 3.56 and 1 at 3.94 Å). Se3 has 1 As at 2.44 Å, 1 Nb at 2.70 Å (As–Se–Nb 102°) and 2 K at 3.37 and 3.46 Å. Se5 has 1 Se at 2.46 Å, 2 Nb at 2.67 and 2.96 Å and 4 K at 3.51 to 3.93 Å. Se6 and Se8 have 1 Se at 2.41 to 2.44 Å, 1 Nb at 2.63 to 2.67 Å (Se–Se–Nb 63 to 64°) and 2 K at 3.28 to 3.52 Å. Se7 and Se9 have 1 Se at 2.41 to 2.44 Å, 2 Nb at 2.65 to 2.90 Å and 2 K at 3.45 to 3.95 Å. Se10 and Se11 have 1 As at 2.45 to 2.52 Å, 1 Nb at 2.69 to 2.76 Å (As–Se–Nb 88 to 92°) and 3 K at 3.68 to 4.08 Å. The shortest Nb–Nb distance is 3.75 Å.", "Formation energy: −0.710 eV per atom, from bcc K (space group Im-3m), bcc Nb (space group Im-3m), grey As (space group R-3m) and trigonal Se (space group P3_121).", "Magnetism: no moments survive from a start with parallel spins.", "Band gap (rVV10): 1.04 eV, indirect, from a point near k = (0, 0.6, 0) to a point near k = (0.87, 0.07, −0.53). The least direct gap is 1.12 eV, at a point near k = (0.78, 0.07, −0.57). Here k is in the reciprocal axes of the conventional cell."]}, "run_times": {"this_calculation": ["The learned potential PET-MAD, first guess at the structure, which DFT may not use (34 atoms): 11 s on 4 vCPUs (AMD EPYC).", "VASP, rVV10 single point, 2 runs (34 atoms): 4.4 min (9 k-points, spin-polarised, light settings) and 7.8 min (24 k-points) on 32 vCPUs (AMD EPYC).", "The learned potential PET-OMat, finite-difference Hessian to precondition DFT's relaxation (34 atoms): 16 s on 4 vCPUs (AMD EPYC).", "VASP, rVV10 relaxation (34 atoms, 9 k-points, 6 steps): 18 min on 32 vCPUs (AMD EPYC).", "VASP, rVV10 single point with band energies (34 atoms, 12 k-points, bands at 146 k-points): 34 min on 32 vCPUs (AMD EPYC).", "Together these used 35 vCPU-hours."]}}